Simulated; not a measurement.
{"film": "amorphous InGaZnO₄ (cooled at 3 K/ps)", "defect": "an oxygen vacancy", "method": "Plane-wave PAW DFT in VASP 6.6.1, with the potentials In_d, Ga_d_GW, Zn, O and H, at 450 eV, in a periodic amorphous cell of about 72 metal atoms, made self-consistent at the one k-point (¼, ¼, ¼). Each run begins with a rough one in PBEsol, which in a charged cell gives a BRMIX warning, as it starts from neutral atoms. Every run is a single point at a structure that r²SCAN relaxed in our DFT code, in a cell that a learned potential had quenched. A defect's structure is a minimum from a search about one site. It needn't be the lowest there, nor its charge the stable one. The cell has one defect for about 100 O, and a uniform background cancels any charge. Its O are matched to the perfect film's by the least movement, which also names any vacant site, and a distance from the defect is from the nearest of that site and its H. r²SCAN and LAK are meta-GGAs, and HSE06 is a screened hybrid. A hyperfine coupling, as ESR or ENDOR sees it, is between the cell's one unpaired electron and a nucleus, with the atoms at rest, scalar relativity and no spin–orbit coupling. It has an isotropic (Fermi contact) part and a dipolar one, and its principal values include both. The core's polarisation is included for O, and left out for the metals. The nuclear g-factors are 5.586 for ¹H, −0.758 for ¹⁷O, 1.231 for ¹¹⁵In, 1.344 for ⁶⁹Ga and 0.350 for ⁶⁷Zn, from PySCF's table. An atom's spin is that within its own sphere, so the atoms' spins add up to less than one, and H's small sphere holds only about 37% of a neutral H atom's. The spread is the share of the atoms over which the spin lies, by the participation ratio of their spins' sizes. The pattern's standard deviation is that in field of all the ESR lines together, resolved splittings included, from the couplings of all the cell's In, Ga and H, taken as those isotopes, over all directions, at a g of 2 and in a much greater field. It isn't one line's width, and where one nucleus gives most of it, ESR may see separate lines. In, Ga and Zn count as bonded to O within 2.65, 2.35 and 2.5 Å, and to H within 2.45, 2.2 and 2.25, and H to O within 1.3. Sites with no such form, which can be most of them, give no value. Two sites that lead to one form count once, and a quantity is over those that have it in all its methods.", "film's_making": "The film is modelled by 8 cubic, periodic and stoichiometric cells of 168 atoms, with no surface and no hydrogen of their own. A learned potential cooled each from a melt, at 3 K/ps from 1,900 to 700 K, at no pressure. r²SCAN relaxed the cells to zero pressure, though a cube keeps a shear stress of about 1 GPa, and aged them: it put a vacancy (neutral, and +2) or a proton at each O, or a hydride beside each metal atom, relaxed, undid that and relaxed again, and kept any form that was over 0.04 eV lower with no O–O or metal–metal bond. A wider search can still find lower ones. A sputtered or ALD film isn't made so, and its structure may differ.", "known_errors": "Such a form is almost never the stable one, and many sites have none. Of about 2,100, 99% lay over the mean of the two neighbouring charges in HSE06, and a neutral H atom by 1.7 to 3.2 eV. In eight small radicals in r²SCAN, each element's largest principal values were on average within 3% of those of PySCF with all electrons. In another, whose spin lies in a p orbital of O, r²SCAN's isotropic part there was 50% too large, and HSE06's 4%. At a Zn with spin in its d shell, the core's term that is left out can exceed the isotropic coupling. In six defects' cells in r²SCAN, four k-points moved the largest isotropic coupling by at most 3%, though in three the gap closed, so a larger cell, which wasn't tried, might not hold the electron so. LAK's and HSE06's values are at r²SCAN's structure, and would differ at their own. No second code has repeated a film.", "lab_check": "Against the largest principal values at ten nuclei, of interstitial Zn in ZnSe, H in CaF₂, muonium in MgO and the radicals ZnH, GaO and InO, HSE06's median miss was 5%, with eight within 30%, which passes our bars of 15% and three quarters. r²SCAN's was 5%, and LAK's 6%. But the only Ga and In among them, in GaO and InO, were 46 and 68% too small in HSE06, 30 and 44% in r²SCAN, and 10 and 12% in LAK. We found no measured coupling of a vacancy, or in a film.", "summary_of": "Hyperfine couplings", "density_g/cm³": 5.88, "cells": 8, "the standard deviation of the whole ESR pattern at charge +1, in mT": {"values": 30, "how_many_of_those_are_of_a_form_that": {"lies over another that a wider search found at its site": 4, "is shallow in r²SCAN, and may ionise in a larger cell": 10}, "mean": {"r²SCAN": 178.8, "LAK": 180.5, "HSE06": 192.0}, "standard_deviation": {"r²SCAN": 159.2, "LAK": 162.3, "HSE06": 172.4}, "least": {"r²SCAN": 45.0, "LAK": 40.0, "HSE06": 45.3}, "most": {"r²SCAN": 646.5, "LAK": 681.7, "HSE06": 670.0}}, "¹¹⁵In's isotropic coupling at the metal with the most spin at charge +1, in MHz": {"values": 11, "how_many_of_those_are_of_a_form_that": {"is shallow in r²SCAN, and may ionise in a larger cell": 6}, "mean": {"r²SCAN": 3354, "LAK": 3388, "HSE06": 3655}, "standard_deviation": {"r²SCAN": 1417, "LAK": 1501, "HSE06": 1470}, "least": {"r²SCAN": 1416, "LAK": 1342, "HSE06": 1550}, "most": {"r²SCAN": 6299, "LAK": 6641, "HSE06": 6527}, "mean_by_the_atom's_neighbours,_or_for_a_hydroxyl's_H_by_its_O's": {"4 O (4 values)": {"r²SCAN": 3533, "LAK": 3493, "HSE06": 3868}, "5 O (6 values)": {"r²SCAN": 2744, "LAK": 2775, "HSE06": 3034}}}, "⁶⁹Ga's isotropic coupling at the metal with the most spin at charge +1, in MHz": {"values": 19, "how_many_of_those_are_of_a_form_that": {"lies over another that a wider search found at its site": 4, "is shallow in r²SCAN, and may ionise in a larger cell": 4}, "mean": {"r²SCAN": 1754, "LAK": 1832, "HSE06": 1819}, "standard_deviation": {"r²SCAN": 666, "LAK": 708, "HSE06": 699}, "least": {"r²SCAN": 542, "LAK": 553, "HSE06": 554}, "most": {"r²SCAN": 3026, "LAK": 3176, "HSE06": 3172}}}